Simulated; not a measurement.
{"formula": "SrAuIn", "space_group": "P-62m", "property": "plasma frequency and Fermi velocity", "method": {"name": "r²SCAN", "program": "The DFT code and BoltzTraP2 26.3.1", "known_error": "In our tests on 28 metals, its plasma frequencies missed the measured ones by 13% in the median and were mostly too high, most of all in the magnets Fe and FeSn, at 1.7 and 2.6 times the measured."}, "notes": ["BoltzTraP2 interpolated the bands from 209 irreducible k-points. The sums over the Fermi surface are at 300 K, without spin–orbit coupling. The plasma frequency is Drude's, unscreened. All electrons are taken to have one mean free path λ, which isn't calculated. Correlations that make electrons heavier are left out."], "caution": "The crystal's structure or ground state is in some doubt; see the notes after the results.", "structure": {"cell": {"a": 7.913, "c": 4.374}, "sites": [["Sr", "3f", 0.4125, 0, 0], ["Au", "1a", 0, 0, 0], ["Au", "2d", "1/3", "2/3", 0.5], ["In", "3g", 0.758, 0, 0.5]], "relaxed_in": "r²SCAN", "starting_structure": "a calculated one from the Alexandria database"}, "values": {"plasma_frequency_eV": 4.26, "rms_fermi_velocity_1e5_m_per_s": 6.0, "resistivity_times_mean_free_path_1e-16_ohm_m2": 17.9, "lowest_plasma_frequency_eV": 3.97, "highest_plasma_frequency_eV": 4.78, "resistivity_times_mean_free_path_along_best_axis_1e-16_ohm_m2": 13.5, "resistivity_times_mean_free_path_along_worst_axis_1e-16_ohm_m2": 21.5}, "ground_state": {"method": "r²SCAN", "program": "dft", "energy_above_hull_meV_per_atom": 20, "magnetic_order": "none"}, "notes_on_the_results": {"notes": ["The plasma frequency is 3.97 eV in the ab plane and 4.78 along c, with a root mean square of 4.26. On their own k-mesh, these sums have 0.51 states per eV and atom at the Fermi level.", "The resistivity times λ is 21.5 × 10⁻¹⁶ Ω m² in the ab plane and 13.5 along c, with a harmonic mean of 17.9.", "The remaining notes are on the crystal's structure and ground state.", "The crystal lies 20 meV per atom above another structure of this formula, one from the Materials Project in space group Pnma."]}, "run_times": {"this_property": ["r²SCAN single point with band energies (9 atoms, 225 k-points, bands at 42 k-points): 25 s on 4 vCPUs (AMD EPYC).", "r²SCAN single point with band energies, 4 runs (9 atoms, 225 k-points): from 12 s (bands at 209 k-points) to 27 s (bands at 320 k-points) on 16 vCPUs (AMD EPYC), summing to 80 s.", "BoltzTraP2, band interpolation and Boltzmann transport, 3 runs (9 atoms, 6 bands): from 7 s (42 irreducible k-points) to 8 s (209 irreducible k-points) on 4 vCPUs (AMD EPYC), summing to 23 s.", "Together these used 25 vCPU-minutes."]}}